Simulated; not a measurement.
{"formula": "HgBeSe2", "space_group": "Pna2_1", "property": "point defect", "of": {"defect": "F on Se's site", "site": ["Se", "4a", 0.0536, 0.5962, 0.6653]}, "method": {"name": "HSE06 supercell at one k-point, with the atoms held where r²SCAN left them after a search in PBEsol, and corrected for its size", "program": "VASP 6.6.1, with our DFT code for the band gap and the permittivities, and pydefect 0.10.1 for the correction"}, "notes": ["Only the nearest neighbours are listed, so longer bonds may be left out.", "The remaining notes are on the crystal's structure and ground state.", "The gap in r²SCAN is typically 20 to 30% too narrow, by our tests.", "With spin–orbit coupling a gap in r²SCAN is usually too narrow, so it needn't be nearer the real one than the gap without."], "values": {"host_band_gap_eV": 1.92, "stable_charges": [1, -1], "transition_levels": [{"charges": "+1/-1", "above_valence_band_eV": 1.38, "below_conduction_band_eV": 0.54}]}, "structure": {"cell": {"a": 6.797, "b": 8.027, "c": 6.567}, "sites": [["Hg", "4a", 0.0879, 0.1249, 0], ["Be", "4a", 0.0712, 0.6256, 0.0068], ["Se", "4a", 0.0536, 0.5962, 0.6653], ["Se", "4a", 0.1103, 0.1527, 0.5978]], "relaxed_in": "r²SCAN", "starting_structure": "a calculated one from the Alexandria database"}, "ground_state": {"method": "r²SCAN", "program": "our DFT code", "energy_above_hull_meV_per_atom": 30, "magnetic_order": "none"}, "notes_on_the_results": {"notes": ["Charges from +1 to −3 were calculated, in a supercell of 48 atoms whose images lie 9.5 Å apart. There, at one mean-value k-point, away from Γ, VASP relaxed 20 defect structures with PBEsol, and then, with r²SCAN, the best at each charge that the defect held. A relaxation stops, often at its first step in the second functional, once it is predicted to gain under 4 meV more in the first or 8 meV in the second, and that gain is counted. One that runs out of steps may have up to 50 meV left. The size correction (after Kumagai and Oba) uses a static permittivity of 13.3 to 14.6 by axis. Of two sites it is on the one that is lowest at a charge of +1, by 0.01 eV in PBEsol. Its other charges were started only there, and on another site its levels may differ.", "VASP then ran HSE06 on four of the defect's structures and on the perfect cell, with the atoms held. Those are the states that were stable in r²SCAN or might become so, and the hybrid hasn't tested any other charge. The valence-band top is the perfect cell's highest level, moved by r²SCAN's step from its k-point to the true top, and the gap of 1.9 eV is HSE06's by our DFT code. These values leave out spin–orbit coupling, which narrows the ground state's gap by 0.10 eV.", "As the Fermi level rises through the gap, the defect's charge goes from +1 to −1. (+1/−1) lies 1.38 eV above the valence-band top and 0.54 eV below the conduction-band bottom. It takes more than one electron at once (negative U), and there the charge 0 lies 0.45 eV higher.", "Counting from the valence-band top, the study from r²SCAN's energies, in the same gap, has (+1/−1) at 1.20 eV.", "At a charge of +1, it has 2 Be at 1.63 Å, where Se had 2 Be at 2.23 to 2.26 Å and 2 Hg at 2.67 Å (of which 2 Hg are now 3.63 to 3.74 Å away), and lies 0.7 Å off the site. At a charge of −1, it has 2 Be at 1.62 Å, where Se had 2 Be at 2.23 to 2.26 Å and 2 Hg at 2.67 Å (of which 2 Hg are now 3.01 to 3.04 Å away), and lies 1.0 Å off the site, and one Hg atom has moved 0.8 Å towards the defect's site."], "on_the_method": {"known_error": "Twenty donors' levels were 0.13 eV from measured ones on average, but the eight deeper than 0.1 eV were 0.3 off and the worst 1.2."}}, "run_times": {"this_property": ["Our DFT code, r²SCAN single point (16 atoms, 36 k-points): 16 s on 4 vCPUs (AMD EPYC).", "Our DFT code, HSE06 single point (16 atoms, 54 k-points): 5.3 min on 16 vCPUs (Intel Xeon).", "Our DFT code, r²SCAN single point with band energies (16 atoms, 54 k-points, bands at 4 k-points): 27 s on 4 vCPUs (AMD EPYC).", "Our DFT code, r²SCAN DFPT Γ-point phonons, permittivity and Born charges with their ground state (16 atoms, 72 k-points, further k-points of its own for the field's response): 3.0 min on 16 vCPUs (AMD EPYC).", "pydefect, finite-size charge corrections, 29 runs: 2 to 4 s each on 4 vCPUs (AMD EPYC), summing to 78 s.", "Its runs, timed or not, include those on the perfect crystal, and the semilocal search for the defect's structures."]}}